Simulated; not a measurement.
{"formula": "AgPbCl3", "space_group": "Cm", "property": "electric field gradients and quadrupole couplings", "method": {"name": "r²SCAN+rVV10", "program": "dft", "known_error": "In our tests on 74 crystals, 83 quadrupole couplings of various elements lay typically 10% from the measured ones, and within 25% four times in five, though small ones can be far off."}, "notes": ["The gradients are for atoms at rest. Vzz is the tensor's principal value of largest size. A coupling is the size of eQVzz/h, for the isotope's tabulated quadrupole moment Q (Stone, IAEA, INDC(NDS)-0833, 2021). A site's number counts its element's sites in the structure's order.", "Spin–orbit coupling is left out, which can move the gradients at and beside Pb. In our tests it moved some heavy elements' by next to nothing, and Bi's in Bi₂Se₃ by over half.", "We haven't compared a gradient at Pb with measurement, so the known error doesn't cover it.", "The remaining notes are on the crystal's structure and ground state.", "r²SCAN+rVV10 puts Cu's and Ag's filled d levels too high, so such a compound's gap is typically 1 to 2 eV too narrow, and can close.", "With spin–orbit coupling a gap in r²SCAN+rVV10 is usually too narrow, so it needn't be nearer the real one than the gap without."], "caution": "The crystal's structure or ground state is in some doubt; see the notes after the results.", "values": {"sites": {"Ag": {"Vzz_1e21_V_per_m2": -2.75, "asymmetry": 0.42}, "Pb": {"Vzz_1e21_V_per_m2": 3.24, "asymmetry": 0.36}, "Cl1": {"Vzz_1e21_V_per_m2": 5.86, "asymmetry": 0.54, "Vzz_axis": "along c (towards a neighbouring Pb)", "isotope": "35Cl", "quadrupole_coupling_size_MHz": 11.6, "highest_NQR_line_MHz": 6.07}, "Cl2": {"Vzz_1e21_V_per_m2": -9.69, "asymmetry": 0.28, "Vzz_axis": "at 85° to its shortest bond (to Ag)", "isotope": "35Cl", "quadrupole_coupling_size_MHz": 19.1, "highest_NQR_line_MHz": 9.69}, "Cl3": {"Vzz_1e21_V_per_m2": 0.87, "asymmetry": 0.26, "Vzz_axis": "towards a neighbouring Ag", "isotope": "35Cl", "quadrupole_coupling_size_MHz": 1.73, "highest_NQR_line_MHz": 0.873}}}, "structure": {"cell": {"a": 12.578, "b": 4.123, "c": 5.687, "beta": 110.53}, "sites": [["Ag", "2a", 0, 0, 0], ["Pb", "2a", 0.317, 0, 0.3645], ["Cl", "2a", 0.3458, 0, 0.8988], ["Cl", "2a", 0.649, 0, 0.1463], ["Cl", "2a", 0.9871, 0, 0.4996]], "relaxed_in": "r²SCAN+rVV10", "starting_structure": "a calculated one from the Alexandria database"}, "ground_state": {"method": "r²SCAN+rVV10", "program": "dft", "energy_above_hull_meV_per_atom": 75, "magnetic_order": "none"}, "notes_on_the_results": {"notes": ["By Löwdin's projections, Cl1's p orbital along the axis of Vzz holds 1.73 electrons, and the two across it 1.89 each on average; Cl2's p orbital along the axis of Vzz holds 1.95 electrons, and the two across it 1.78 each on average; Cl3's p orbital along the axis of Vzz holds 1.86 electrons, and the two across it 1.82 each on average. These counts move charge from anions to cations, so they compare only between sites with like neighbours, and to about 0.03 electron. In our tests an imbalance of under 0.2 electron followed the gradient poorly.", "The remaining notes are on the crystal's structure and ground state.", "The crystal's relaxation moved far from the starting structure.", "The crystal's relaxation began in space group P1 with 5 atoms in the primitive cell, and ended within 0.03 Å of the higher symmetry of space group Cm.", "Another structure of this formula, one from Alexandria in space group R3c, lies 24 meV per atom below the crystal."]}, "run_times": {"this_property": ["r²SCAN+rVV10 single point with electric field gradients (5 atoms, 315 k-points): 10 s on 16 vCPUs (Intel Xeon).", "r²SCAN+rVV10 single point (5 atoms, 315 k-points): 14 s on 16 vCPUs (Intel Xeon).", "Together these used 6.4 vCPU-minutes."]}}